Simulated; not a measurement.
{"formula": "Zn2VN3", "space_group": "Cmc2_1", "property": "point defect", "of": {"defect": "Zn on V's site"}, "method": {"name": "HSE06 supercell at one k-point, with the atoms held where r²SCAN left them after a search in PBEsol, and corrected for its size", "program": "VASP 6.6.1, with our DFT code for the band gap and the permittivities, and pydefect 0.10.1 for the correction"}, "notes": ["Charges from +3 to −3 were calculated, in a supercell of 72 atoms whose images lie 9.5 Å apart. There, at one mean-value k-point, away from Γ, VASP relaxed 24 defect structures with PBEsol, and then, with r²SCAN, the best at each charge that the defect held. A relaxation stops, often at its first step in the second functional, once it is predicted to gain under 4 meV more in the first or 8 meV in the second, and that gain is counted. One that runs out of steps may have up to 50 meV left. The size correction (after Kumagai and Oba) uses a static permittivity of 14.6 to 17.3 by axis.", "Each charge's spin was chosen at a k-point that splits degenerate levels, and in PBEsol unless another came close there, so a higher one may be the true one. This Zn has no valence electron left to give once the defect's charge is −3, so at +3 the further holes are on the host's atoms. Only the nearest neighbours are listed, so longer bonds may be left out.", "The remaining notes are on the crystal's structure and ground state.", "The gap in r²SCAN is typically 20 to 30% too narrow, by our tests."], "caution": "Some of these results are doubtful; see the notes after them.", "values": {"host_band_gap_eV": 2.35, "stable_charges": null, "transition_levels": [{"charges": "+3/+2", "above_valence_band_eV": 0.5, "below_conduction_band_eV": 1.85}, {"charges": "+2/+1", "above_valence_band_eV": 1.14, "below_conduction_band_eV": 1.2}, {"charges": "+1/-2", "above_valence_band_eV": null, "below_conduction_band_eV": null}, {"charges": "-2/-3", "above_valence_band_eV": 1.89, "below_conduction_band_eV": 0.45}]}, "structure": {"cell": {"a": 9.475, "b": 5.555, "c": 5.225}, "sites": [["Zn", "8b", 0.1665, 0.1642, 0], ["V", "4a", 0, 0.337, 0.4885], ["N", "4a", 0, 0.3548, 0.8453], ["N", "8b", 0.1524, 0.1803, 0.3869]], "relaxed_in": "r²SCAN", "starting_structure": "a calculated one from the Materials Project"}, "ground_state": {"method": "r²SCAN", "program": "our DFT code", "energy_above_hull_meV_per_atom": 0, "magnetic_order": "none"}, "notes_on_the_results": {"notes": ["VASP then ran HSE06 on seven of the defect's structures and on the perfect cell, with the atoms held. Those are the states that were stable in r²SCAN or might become so, and the hybrid hasn't tested any other charge. The valence-band top is the perfect cell's highest level, moved by r²SCAN's step from its k-point to the true top, and the gap of 2.3 eV is HSE06's by our DFT code.", "The study in r²SCAN has these doubts. The closed shell at a charge of −1 came out unstable beside a stable open one, from whose structure it wasn't started. So a lower form or spin of it may have been missed, and its energy and levels aren't settled. That charge may be the lowest in mid-gap, so the energy there isn't settled. The hybrid ran only on its structures, so a level beside a charge of −1 isn't settled here either.", "As the Fermi level rises through the gap, the defect's charge seems to go from +3 to +2, then +1, then −2, then −3. (+3/+2) lies 0.50 eV above the valence-band top and 1.85 eV below the conduction-band bottom. (+2/+1) lies 1.14 eV above the valence-band top and 1.20 eV below the conduction-band bottom. (+1/−2) isn't settled, and came out 1.40 eV above the valence-band top and 0.95 eV below the conduction-band bottom. It takes more than one electron at once (negative U), and there the charge 0 lies 0.18 eV higher and −1 lies 0.78 eV higher. (−2/−3) lies 1.89 eV above the valence-band top and 0.45 eV below the conduction-band bottom.", "Counting from the valence-band top, the study from r²SCAN's energies, in the same gap, has (+3/+2) at 0.59 eV; (+2/+1) at 1.00 eV; (+1/−2) at 1.22 eV; (−2/−3) at 1.96 eV. Not all of that study's levels are settled.", "At a charge of −3, it has 4 N at 1.92 to 2.06 Å, where V had 4 N at 1.77 to 1.87 Å. At a charge of −2, with one unpaired electron and 65% of the atoms' spin on two N, it has 4 N at 1.93 to 2.01 Å, where V had 4 N at 1.77 to 1.87 Å. At a charge of +1, with two unpaired electrons and 72% of the atoms' spin on two N, it has 4 N at 1.88 to 2.08 Å, where V had 4 N at 1.77 to 1.87 Å, and lies 0.5 Å off the site, and 2 N atoms have moved 0.9 Å off their sites, and two N have formed a bond of 1.32 Å. At a charge of +2, with one unpaired electron and 72% of the atoms' spin on two N, it has 4 N at 1.85 to 2.21 Å, where V had 4 N at 1.77 to 1.87 Å, and lies 0.6 Å off the site, and 2 N atoms have moved 0.9 to 1.0 Å off their sites, and two N have formed a bond of 1.20 Å. At a charge of +3, it has 2 N at 1.82 Å, where V had 4 N at 1.77 to 1.87 Å (of which 2 N are now 2.25 to 2.37 Å away), and lies 0.7 Å off the site, and 2 N atoms have moved 0.9 to 1.1 Å off their sites, and two N have formed a bond of 1.13 Å.", "At a charge of +1, HSE06 leaves a force of 1.2 eV/Å, net of any in the perfect cell, on an atom, so that state might gain up to some tenths of an eV by relaxing."], "on_the_method": {"known_error": "This sort of defect wasn't checked systematically, but donors' levels deeper than 0.1 eV were 0.3 eV from measured ones on average, and anion vacancies' 0.5 eV."}}, "run_times": {"this_property": ["Our DFT code, r²SCAN single point (12 atoms, 72 k-points): 14 s on 4 vCPUs (Intel Xeon).", "Our DFT code, HSE06 single point with band energies (12 atoms, 5×5×5 k-mesh, bands at 5 k-points): 86 s on 16 vCPUs (AMD EPYC).", "Our DFT code, r²SCAN single point with band energies (12 atoms, 126 k-points, bands at 4 k-points): 11 s on 4 vCPUs (Intel Xeon 6975P-C).", "Our DFT code, r²SCAN DFPT Γ-point phonons, permittivity and Born charges with their ground state (12 atoms, 5×5×5 k-mesh, further k-points of its own for the field's response): 2.1 min on 4 vCPUs (Intel Xeon 6975P-C).", "pydefect, finite-size charge corrections, 32 runs: 2 to 3 s each on 4 vCPUs, summing to 70 s.", "Its runs, timed or not, include those on the perfect crystal, and the semilocal search for the defect's structures."]}}